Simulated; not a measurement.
{"material": "amorphous SiO₂/largely crystalline HfO₂ with an oxide layer of 75% Li and 25% Y", "family": "dipole layers between amorphous silica and largely crystalline hafnia", "design": {"dopant": "Y", "codopant": "Li", "share": 75}, "added_cations_1e14_per_cm2": {"Li": 5.44, "Y": 1.81}, "method": "Learned potentials made this structure. NEP89 quenched the two films, and PET-MAD relaxed them, and then, with every mass set to 25 u, melted the middle of the stack at 5000 K, held it at 3200 K for 4.5 ps, cooled it to 1400 K in 9 ps and then to 100 K, and relaxed it. r²SCAN at 500 eV (PAW, Γ point, dipole correction) then relaxed it for up to 12 steps, towards 0.12 eV/Å. Atoms tagged 0 stayed where the potentials put them, and those tagged 2 moved as one body. The undoped stacks' and crystalline oxides' values were calculated beforehand in the DFT code, with the same PAW files. A threshold shift is the vacuum step of a blank, which is the same stack with a layer of HfO₂, less this stack's.", "check_against_measurements": "This method missed its check: for six elements, differences between mean shifts were 0.32 V off, where 0.25 was allowed and predicting no change gives 0.44. That supports a large change's direction, and not its size. The other quantities are unchecked. No measured shift was compared for Li. Measured with Y alone, in other stacks: −0.14 V for 0.1 nm of its oxide, and −0.22 V for 0.7 nm (Zheng et al., IEEE Transactions on Electron Devices, 2022).", "limits": "There is no silicon channel, gate metal or fixed charge, and the layer was put at the interface by hand. The potentials have no explicit long-range electrostatics. PET-MAD's energies favour large dipoles more than r²SCAN's do, so it probably exaggerates differences between layers. The slab's free faces can set its gap. The melt's height is fixed by an assumed volume for each oxide, which the added thickness mostly repeats.", "note": "This is one small glass. Its step scatters from glass to glass by 0.6 to 1.2 V, depending on the layer, so only the mean of many is a prediction. A state's shares are as the DFT code divides it among the atoms, and another division would give other shares.", "zero_of_the_shifts": "The blank only adds HfO₂ to HfO₂, which should shift nothing, yet its vacuum step lies 0.26 ± 0.05 V from that of the stack with no layer, for an unknown cause. So the zero of these shifts is unsure by about that much, and those from the blank were mostly more negative than the measured ones.", "threshold_shift_of_all_cells_V": {"mean": -0.751, "standard_error": 0.082, "cells": 127, "mean_from_the_stack_with_no_layer": -0.49}, "r2SCAN": {"vacuum_step_hafnia_less_silica_eV": -1.611, "slab_gap_eV": 3.929, "highest_filled_state_shares": {"Si": 0.03, "O": 0.94, "Hf": 0.0, "Li": 0.02, "Y": 0.0}, "lowest_empty_state_shares": {"Si": 0.0, "O": 0.4, "Hf": 0.6, "Li": 0.0, "Y": 0.0}, "threshold_shift_V": 0.085, "largest_force_left_eV_per_angstrom": 0.075, "dopants": {"Li": {"effective_coordination_number": 2.87, "oxygen_bond_angstrom": 1.899, "share_of_its_oxygens_on_Si": 0.4, "share_of_its_oxygens_on_Hf": 0.73}, "Y": {"effective_coordination_number": 4.7, "oxygen_bond_angstrom": 2.237, "share_of_its_oxygens_on_Si": 0.5, "share_of_its_oxygens_on_Hf": 0.8}}, "Si_O_Si_bridges": 41, "oxygens_on_one_Si": 14, "O_O_bonds": 0}, "structure_from_the_learned_potentials": {"cell_angstrom": [10.5, 10.5, 28.0], "elements": "Si Si O O Si O Si O Si Si O O O O O O Si O O Si O O Si O O O O O Si O O O O Si O O Si Si O O Si O Si Si O O Si Si O O O O O O Si O O O O O O O Si O O Si O Si Si O O Si O O O Hf Hf O Hf Hf O Hf Hf O O O O O O Hf O O O O O O O O O Hf Hf O O O Hf Hf O O O Hf O O O O Hf O Hf O O Hf Hf O Hf Hf Hf Hf O O O O O Hf O Hf O O O O O Hf O O O Hf Li O Li Y Li O Li Li O O O Y O Li", "tags": "10101111000111100010000110110000000110011110001110101001110001100001000111221222111212212211122122212112111212222121112212112121112222112121112211111111111111", "positions_angstrom": [[10.203, 2.035, 12.409], [3.743, 7.962, 6.188], [8.981, 6.018, 12.114], [6.683, 7.696, 8.083], [8.38, 4.562, 12.635], [1.245, 7.784, 9.546], [2.827, 9.888, 13.426], [2.702, 5.602, 9.236], [7.82, 4.75, 7.241], [2.595, 2.684, 7.517], [5.491, 1.182, 6.354], [3.559, 9.911, 14.937], [5.422, 0.788, 12.881], [3.603, 8.757, 12.62], [6.15, 9.954, 10.403], [7.615, 5.301, 8.759], [2.109, 6.927, 8.497], [10.08, 1.79, 8.354], [6.14, 6.58, 10.535], [6.416, 6.373, 8.967], [4.412, 10.348, 8.316], [3.906, 3.559, 7.836], [4.159, 0.345, 6.78], [9.54, 0.515, 12.676], [7.3, 8.166, 12.272], [9.396, 4.462, 7.078], [3.11, 1.555, 18.5], [4.282, 1.311, 10.515], [6.806, 7.455, 6.471], [1.114, 6.364, 7.365], [6.284, 1.548, 8.851], [2.072, 2.208, 8.954], [2.573, 7.153, 5.336], [4.028, 4.717, 8.957], [5.128, 5.672, 8.304], [0.544, 1.886, 11.018], [10.402, 8.694, 9.462], [6.64, 1.864, 7.285], [7.368, 5.939, 6.216], [4.745, 5.848, 12.642], [10.167, 9.807, 13.646], [9.17, 3.236, 12.062], [8.811, 7.634, 12.098], [9.496, 8.738, 6.543], [3.752, 9.564, 5.888], [1.523, 3.654, 6.844], [1.538, 1.264, 18.33], [0.709, 1.384, 9.478], [4.722, 4.346, 10.371], [0.493, 5.216, 5.148], [8.348, 4.467, 14.218], [6.892, 3.44, 7.008], [9.691, 10.202, 15.144], [9.544, 8.254, 8.104], [1.056, 6.641, 5.773], [0.3, 2.342, 13.925], [9.357, 8.291, 10.66], [0.486, 10.232, 9.523], [3.296, 7.754, 7.752], [2.926, 1.389, 6.627], [8.011, 1.134, 6.888], [0.953, 10.282, 18.77], [4.2, 1.529, 12.104], [10.473, 7.84, 5.591], [5.292, 7.533, 5.855], [9.605, 1.288, 6.86], [10.063, 10.273, 6.478], [5.294, 0.466, 9.562], [0.107, 3.94, 6.14], [7.954, 8.522, 6.001], [10.096, 2.412, 5.751], [5.596, 5.233, 11.416], [1.101, 5.656, 19.201], [9.204, 8.51, 17.887], [1.944, 4.199, 21.035], [8.664, 0.698, 22.417], [6.955, 4.121, 18.639], [4.662, 7.704, 20.842], [3.417, 0.7, 22.426], [6.078, 2.45, 21.316], [8.788, 5.57, 18.615], [3.277, 8.379, 16.433], [3.04, 4.988, 18.686], [9.914, 4.202, 20.831], [4.825, 4.238, 17.98], [9.913, 0.701, 20.835], [4.713, 2.454, 22.793], [6.609, 9.829, 19.137], [4.663, 0.704, 20.839], [0.83, 5.95, 21.317], [9.648, 8.328, 13.289], [1.988, 4.003, 17.399], [0.76, 2.441, 19.196], [9.912, 7.702, 20.832], [1.943, 7.702, 21.037], [7.14, 4.564, 16.784], [9.961, 2.453, 22.791], [7.521, 9.451, 22.841], [7.52, 5.946, 22.846], [10.496, 9.706, 17.026], [6.078, 9.45, 21.319], [5.314, 1.169, 16.873], [7.063, 1.937, 14.884], [2.27, 2.451, 22.852], [1.475, 3.215, 15.504], [8.112, 0.989, 19.084], [1.934, 4.792, 14.445], [2.271, 9.451, 22.851], [1.336, 8.439, 16.388], [3.415, 7.701, 22.428], [7.192, 0.7, 21.025], [4.663, 4.208, 20.841], [1.943, 0.701, 21.038], [3.944, 9.345, 17.95], [0.83, 2.45, 21.32], [6.312, 2.15, 19.204], [7.889, 7.344, 18.762], [6.286, 5.975, 19.232], [9.962, 9.447, 22.791], [8.667, 7.697, 22.418], [10.34, 4.203, 18.462], [7.52, 2.448, 22.84], [4.815, 0.446, 18.589], [5.545, 0.688, 14.932], [0.829, 9.45, 21.32], [3.777, 4.375, 13.909], [7.193, 4.2, 21.026], [3.35, 2.687, 15.148], [1.007, 1.291, 16.758], [5.192, 4.714, 15.184], [7.19, 7.698, 21.033], [3.415, 4.2, 22.428], [9.962, 5.948, 22.788], [8.666, 4.198, 22.416], [3.59, 6.542, 17.641], [8.65, 2.907, 18.81], [4.712, 5.951, 22.803], [1.248, 9.662, 13.601], [2.27, 5.951, 22.848], [5.437, 5.922, 16.732], [4.584, 7.254, 15.373], [6.89, 7.339, 17.069], [4.714, 9.453, 22.797], [6.076, 5.948, 21.324], [6.782, 3.805, 15.0], [6.89, 4.448, 11.949], [7.012, 8.47, 10.388], [5.384, 8.001, 13.446], [8.764, 5.084, 15.865], [6.409, 9.487, 14.849], [6.912, 10.426, 12.021], [4.22, 2.767, 16.845], [2.855, 0.844, 12.71], [10.068, 3.755, 16.489], [8.754, 0.584, 17.324], [9.026, 1.92, 15.517], [4.156, 3.078, 12.509], [7.47, 8.938, 16.25]]}, "structure_after_r2SCAN": {"cell_angstrom": [10.5, 10.5, 28.0], "elements": "Si Si O O Si O Si O Si Si O O O O O O Si O O Si O O Si O O O O O Si O O O O Si O O Si Si O O Si O Si Si O O Si Si O O O O O O Si O O O O O O O Si O O Si O Si Si O O Si O O O Hf Hf O Hf Hf O Hf Hf O O O O O O Hf O O O O O O O O O Hf Hf O O O Hf Hf O O O Hf O O O O Hf O Hf O O Hf Hf O Hf Hf Hf Hf O O O O O Hf O Hf O O O O O Hf O O O Hf Li O Li Y Li O Li Li O O O Y O Li", "tags": "10101111000111100010000110110000000110011110001110101001110001100001000111221222111212212211122122212112111212222121112212112121112222112121112211111111111111", "positions_angstrom": [[10.217, 2.122, 12.404], [3.743, 7.962, 6.188], [9.002, 6.088, 12.14], [6.683, 7.696, 8.083], [8.394, 4.632, 12.644], [1.253, 7.799, 9.541], [2.817, 10.028, 13.463], [2.702, 5.603, 9.24], [7.82, 4.75, 7.241], [2.595, 2.684, 7.517], [5.491, 1.182, 6.354], [3.566, 10.098, 14.96], [5.424, 0.922, 12.869], [3.564, 8.873, 12.664], [6.107, 9.978, 10.438], [7.615, 5.301, 8.759], [2.109, 6.927, 8.497], [10.08, 1.79, 8.354], [6.156, 6.611, 10.528], [6.416, 6.373, 8.967], [4.412, 10.348, 8.316], [3.906, 3.559, 7.836], [4.159, 0.345, 6.78], [9.536, 0.614, 12.697], [7.317, 8.219, 12.26], [9.396, 4.462, 7.078], [3.147, 1.763, 18.47], [4.276, 1.373, 10.504], [6.806, 7.455, 6.471], [1.114, 6.364, 7.365], [6.284, 1.548, 8.851], [2.072, 2.208, 8.954], [2.573, 7.153, 5.336], [4.028, 4.717, 8.957], [5.128, 5.672, 8.304], [0.534, 1.929, 11.004], [10.413, 8.707, 9.452], [6.64, 1.864, 7.285], [7.368, 5.939, 6.216], [4.733, 5.944, 12.598], [10.157, 9.913, 13.673], [9.181, 3.319, 12.045], [8.83, 7.705, 12.105], [9.496, 8.738, 6.543], [3.752, 9.564, 5.888], [1.523, 3.654, 6.844], [1.571, 1.476, 18.321], [0.708, 1.397, 9.477], [4.751, 4.371, 10.367], [0.493, 5.216, 5.148], [8.379, 4.518, 14.228], [6.892, 3.44, 7.008], [9.652, 10.307, 15.166], [9.544, 8.254, 8.104], [1.056, 6.641, 5.773], [0.322, 2.462, 13.907], [9.376, 8.327, 10.66], [0.488, 10.246, 9.523], [3.296, 7.754, 7.752], [2.926, 1.389, 6.627], [8.011, 1.134, 6.888], [0.991, 10.495, 18.787], [4.19, 1.638, 12.088], [10.473, 7.84, 5.591], [5.292, 7.533, 5.855], [9.605, 1.288, 6.86], [10.063, 10.273, 6.478], [5.274, 0.489, 9.566], [0.107, 3.94, 6.14], [7.954, 8.522, 6.001], [10.096, 2.412, 5.751], [5.6, 5.28, 11.411], [1.132, 5.878, 19.193], [9.19, 8.74, 17.834], [1.987, 4.445, 21.017], [8.707, 0.944, 22.399], [6.979, 4.345, 18.619], [4.705, 7.95, 20.824], [3.46, 0.946, 22.408], [6.121, 2.695, 21.298], [8.798, 5.808, 18.568], [3.294, 8.55, 16.453], [3.055, 5.18, 18.662], [9.958, 4.448, 20.813], [4.828, 4.435, 17.956], [9.956, 0.947, 20.817], [4.756, 2.699, 22.775], [6.648, 10.038, 19.139], [4.706, 0.95, 20.821], [0.874, 6.196, 21.299], [9.66, 8.428, 13.292], [1.978, 4.231, 17.374], [0.803, 2.668, 19.177], [9.955, 7.947, 20.814], [1.986, 7.948, 21.018], [7.143, 4.729, 16.756], [10.004, 2.698, 22.773], [7.564, 9.697, 22.822], [7.564, 6.192, 22.828], [10.536, 9.908, 17.038], [6.121, 9.696, 21.301], [5.324, 1.311, 16.84], [7.074, 2.056, 14.88], [2.313, 2.696, 22.834], [1.469, 3.407, 15.495], [8.159, 1.233, 19.079], [1.929, 4.955, 14.407], [2.314, 9.697, 22.833], [1.357, 8.621, 16.414], [3.458, 7.946, 22.41], [7.236, 0.946, 21.007], [4.706, 4.453, 20.823], [1.986, 0.946, 21.02], [3.967, 9.529, 17.961], [0.873, 2.696, 21.302], [6.344, 2.371, 19.174], [7.861, 7.58, 18.696], [6.298, 6.203, 19.207], [10.005, 9.692, 22.773], [8.71, 7.942, 22.4], [10.353, 4.437, 18.444], [7.563, 2.694, 22.822], [4.853, 0.631, 18.568], [5.579, 0.78, 14.909], [0.872, 9.695, 21.302], [3.766, 4.501, 13.885], [7.236, 4.446, 21.008], [3.344, 2.881, 15.163], [1.042, 1.477, 16.752], [5.211, 4.909, 15.118], [7.233, 7.944, 21.015], [3.458, 4.446, 22.409], [10.005, 6.193, 22.77], [8.709, 4.443, 22.398], [3.599, 6.732, 17.605], [8.682, 3.15, 18.846], [4.756, 6.197, 22.785], [1.239, 9.81, 13.669], [2.313, 6.197, 22.829], [5.437, 6.097, 16.681], [4.583, 7.444, 15.348], [6.919, 7.504, 16.983], [4.758, 9.698, 22.779], [6.119, 6.194, 21.306], [6.765, 3.928, 15.003], [6.892, 4.519, 11.989], [7.015, 8.508, 10.368], [5.365, 8.089, 13.39], [8.766, 5.228, 15.855], [6.449, 9.592, 14.768], [6.906, 10.515, 12.016], [4.207, 2.899, 16.87], [2.848, 0.957, 12.699], [10.064, 3.919, 16.486], [8.836, 0.852, 17.34], [9.038, 2.101, 15.479], [4.13, 3.188, 12.491], [7.646, 9.003, 16.049]]}, "run_times": ["melt and quench of 2 cells with the learned potential PET-MAD, 64 runs (158 atoms): 1,985 to 5,179 s each on 4 vCPUs (AMD EPYC, Intel Xeon).", "r²SCAN relaxation, 127 runs (158 atoms): 90 to 595 s each on 16 vCPUs (AMD EPYC, Intel Xeon).", "HSE06 single point, 4 runs (158 atoms): 403 to 1,016 s each on 16 vCPUs (AMD EPYC, Intel Xeon)."]}